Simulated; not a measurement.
{"formula": "EuAuSb", "space_group": "P6_3/mmc", "property": "relaxed structure and ground state", "method": {"name": "r²SCAN+rVV10", "program": "dft", "spin_orbit_shift_from": {"band gap": "r²SCAN+rVV10+SOC", "formation energy": "r²SCAN+rVV10+SOC"}, "in_general": "The crystal is relaxed with density functional theory in a plane-wave PAW code, using r²SCAN+rVV10, with spin. That is r²SCAN, a meta-GGA functional, with the nonlocal rVV10 term for dispersion forces. DFT starts from a learned potential's guess (PET-MAD or PET-OMat) where that lies near the starting structure, and from the starting structure too where the guess goes far. A few collinear magnetic orders are tried wherever a moment survives, and the relaxation keeps the starting symmetry unless such an order lowers it. All this is at 0 K, for perfectly ordered crystals, without zero-point energy, spin–orbit coupling or a Hubbard U.", "caveats": ["r²SCAN can make the volume of a compound of divalent Eu 5% too small. It also binds trivalent Eu too weakly, by about 0.6 eV for each Eu atom beyond its usual error, in our test against measurement."]}, "notes": ["r²SCAN can make the volume of a compound of divalent Eu 5% too small. It also binds trivalent Eu too weakly, by about 0.6 eV for each Eu atom beyond its usual error, in our test against measurement."], "caution": "Some of these results are doubtful; see the notes after them.", "structure": {"cell": {"a": 4.681, "c": 8.296}, "sites": [["Eu", "2a", 0, 0, 0], ["Au", "2c", "1/3", "2/3", 0.25], ["Sb", "2d", "1/3", "2/3", 0.75]], "relaxed_in": "r²SCAN+rVV10", "starting_structure": "a measured one from the Crystallography Open Database", "before_relaxation": {"space_group": "P6_3/mmc", "cell": {"a": 4.669, "c": 8.486}, "sites": [["Eu", "2a", 0, 0, 0], ["Au", "2c", "1/3", "2/3", 0.25], ["Sb", "2d", "1/3", "2/3", 0.75]]}}, "values": {"volume_Å3_per_atom": 26.23, "density_g_per_cm3": 9.93, "formation_energy_eV_per_atom": -0.989, "cohesive_energy_eV_per_atom": 3.99, "band_gap_eV": 0.0, "formation_energy_with_spin_orbit_eV_per_atom": -0.994, "band_gap_with_spin_orbit_eV": 0.0, "magnetic_order": "ferromagnetic", "net_spin_moment_μB_per_formula_unit": 6.99, "largest_atomic_spin_moment_μB": 6.89}, "measured": ["Measured at an unlisted temperature: a = 4.669 Å and c = 8.486 Å (Zeitschrift für Naturforschung B 36, 1193, 1981; COD 7209387). The relaxed volume is 1.7% smaller."], "notes_on_the_results": {"notes": ["Relaxed EuAuSb: space group P6_3/mmc, 6 atoms in the primitive cell, 26.23 Å³ per atom, 9.93 g/cm³", "Neighbours: Eu has 6 Au at 3.41 Å and 6 Sb at 3.41 Å. Au has 3 Sb at 2.70 Å and 6 Eu at 3.41 Å. Sb has 3 Au at 2.70 Å and 6 Eu at 3.41 Å.", "Formation energy: −0.989 eV per atom, from distorted bcc Eu (space group Cmme, antiferromagnetic in r²SCAN+rVV10), fcc Au (space group Fm-3m) and rhombohedral Sb (space group R-3m).", "Magnetism: ferromagnetic, with a net moment of 6.99 μB per formula unit (μ₀M = 1.036 T). The moments within atomic spheres, whose radii are about 0.4 of each atom's shortest bond and so grow with it, are Eu 6.89, Sb −0.04 μB.", "This is the lowest state found from six collinear starts. On the structure relaxed from parallel spins, rougher runs with fewer k-points give the states these energies in meV per Eu, by the share of Eu–Eu pairs that are opposed: parallel, 0; half at 4.15 Å and none at 4.68 Å, +6.0; none at 4.15 Å and 2/3 at 4.68 Å, +8.4; half at 4.15 Å and 2/3 at 4.68 Å, +9.9; all at 4.15 Å and none at 4.68 Å, +10.1. With the full k-points, and relaxed only where that promised a gain, the best other state of short period lies 8.9 meV per Eu higher. An order that turns over less often, as with two layers up and two down, or unevenly, as with one spin in four, lies closer to parallel spins, at +5.8 meV per Eu with the full k-points, but isn't counted as the best other state. The list leaves out further states, from +11.2 up.", "Band gap (r²SCAN+rVV10): none, as the valence and conduction bands overlap, by at least 0.61 eV. The density of states at the Fermi level, averaged over about 0.1 eV, is 0.14 per eV per atom. Its spin polarisation is 82%, in favour of the majority spin. But r²SCAN puts europium's filled 4f states too high, which often closes a gap, and makes what is said of the two spins unreliable. The electrons here nearly fill whole bands, so the real crystal may well be a semiconductor.", "Band gap in r²SCAN+rVV10, with spin–orbit coupling: none, as the valence and conduction bands, of both spins together, overlap by at least 0.19 eV. Without it there is none, as they overlap by at least 0.49 eV. The two overlaps come from different k-points, so a change in them needn't all be the coupling's. The coupling raises the density of states at the Fermi level by 0.09 per eV per atom, to 0.23.", "Spin moments in μB with the coupling (and without it, on the same k-mesh), started from the ground state's own along c: Eu 6.84 (6.89), net 6.96 (7.00) per formula unit. Orbital moments aren't counted.", "In r²SCAN+rVV10 the coupling lowers the formation energy by 0.005 eV per atom, to −0.994."], "on_the_method": {"caveats": ["The density of states at the Fermi level, averaged over about 0.1 eV, is 0.14 per eV per atom. Its spin polarisation is 82%, in favour of the majority spin. But r²SCAN puts europium's filled 4f states too high, which often closes a gap, and makes what is said of the two spins unreliable."]}}, "run_times": {"this_calculation": ["r²SCAN+rVV10 single point, 7 runs (6 atoms, spin-polarised): from 10 s (320 k-points, light settings) to 33 s (726 k-points) on 4 vCPUs (Intel Xeon), summing to 2.2 min.", "r²SCAN+rVV10 single point, 6 runs (12 atoms, spin-polarised): from 19 s (324 k-points) to 44 s (256 k-points, light settings) on 16 vCPUs (Intel Xeon), summing to 2.9 min.", "r²SCAN+rVV10 relaxation (6 atoms, 320 k-points, spin-polarised, 5 steps): 11 s on 16 vCPUs (Intel Xeon).", "r²SCAN+rVV10 single point with band energies, 4 runs (6 atoms, 648 k-points, spin-polarised): from 8 s (bands at 21 k-points) to 19 s (bands at 26 k-points) on 16 vCPUs (Intel Xeon), summing to 54 s.", "r²SCAN+rVV10 single point with density of states (6 atoms, 144 k-points, 1,152-point k-mesh for the density of states, spin-polarised): 15 s on 16 vCPUs (Intel Xeon).", "r²SCAN+rVV10+SOC single point with density of states (6 atoms, 144 k-points, 1,152-point k-mesh for the density of states): 3.2 min on 16 vCPUs (Intel Xeon).", "r²SCAN+rVV10+SOC single point with band energies (6 atoms, 144 k-points, bands at 15 k-points): 2.0 min on 16 vCPUs (Intel Xeon).", "Together these used 2.6 vCPU-hours."]}}